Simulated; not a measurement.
{"formula": "C13H13BrO4S", "space_group": "P-1", "property": "Bader charges", "method": {"name": "r²SCAN+rVV10, with Bader's analysis of the density", "program": "our DFT code", "known_error": "In our tests on over 100 crystals, our DFT code's and VASP's mean charges of an element differed by 0.01 e in the median, and by about 0.3 e at most, in perchlorates, where our DFT code's match a calculation with all the electrons."}, "notes": ["Sites are numbered by element in the order of the structure's list, and are given only where an element's atoms differ by 0.05 e or more.", "A Bader charge is not an oxidation state: in a salt it's usually smaller, and in an alloy it also counts how the atoms share the space.", "Our own script averages the atoms' charges, and gives any maximum of the density on a bond between two like atoms of a non-metal or metalloid to those atoms.", "The remaining notes are on the crystal's structure and ground state.", "In a crystal of molecules, the gap in r²SCAN+rVV10 was typically 35 to 45% narrower than by G₀W₀ in our tests."], "structure": {"cell": {"a": 8.364, "b": 9.436, "c": 9.757, "alpha": 69.28, "beta": 78.01, "gamma": 65.7}, "sites": [["C", "2i", 0.0112, 0.258, 0.0127], ["C", "2i", 0.0193, 0.8741, 0.3021], ["C", "2i", 0.0324, 0.2266, 0.5703], ["C", "2i", 0.0369, 0.723, 0.565], ["C", "2i", 0.1483, 0.9263, 0.314], ["C", "2i", 0.1643, 0.7762, 0.5768], ["C", "2i", 0.2158, 0.8771, 0.4501], ["C", "2i", 0.2378, 0.0294, 0.2157], ["C", "2i", 0.3488, 0.0359, 0.2957], ["C", "2i", 0.3822, 0.3061, 0.2062], ["C", "2i", 0.4089, 0.5543, 0.1818], ["C", "2i", 0.4643, 0.3929, 0.7787], ["C", "2i", 0.471, 0.1228, 0.2592], ["H", "2i", -0.0102, 0.6446, 0.6605], ["H", "2i", 0.0011, 0.6574, 0.93], ["H", "2i", 0.0077, 0.6772, 0.1034], ["H", "2i", 0.0393, 0.0877, 0.8003], ["H", "2i", 0.08, 0.8057, 0.9409], ["H", "2i", 0.22, 0.7411, 0.6799], ["H", "2i", 0.2792, 0.5939, 0.2394], ["H", "2i", 0.3343, 0.437, 0.8344], ["H", "2i", 0.3923, 0.5993, 0.064], ["H", "2i", 0.4522, 0.4382, 0.6602], ["H", "2i", 0.4309, 0.9111, 0.8302], ["H", "2i", 0.4558, 0.9129, 0.6462], ["H", "2i", 0.512, 0.2601, 0.8135], ["O", "2i", 0.2445, 0.3805, 0.1479], ["O", "2i", 0.2315, 0.9768, 0.9734], ["O", "2i", 0.3363, 0.9449, 0.439], ["O", "2i", 0.4805, 0.3768, 0.227], ["S", "2i", 0.2327, 0.11, 0.0241], ["Br", "2i", 0.2099, 0.3003, 0.5791]], "relaxed_in": "r²SCAN+rVV10", "starting_structure": "a measured one from the Crystallography Open Database"}, "values": {"mean_charges_e": {"C": 0.2, "H": 0.08, "O": -1.22, "S": 1.37, "Br": -0.1}, "charges_of_unlike_sites_e": {"C1": -0.19, "C2": 0.02, "C3": -0.12, "C4": 0.02, "C5": 0.01, "C6": 0.02, "C7": 0.44, "C8": -0.16, "C9": 0.47, "C10": 1.66, "C11": 0.43, "C12": 0.0, "C13": -0.02, "H1": 0.1, "H2": 0.09, "H3": 0.08, "H4": 0.14, "H5": 0.09, "H6": 0.1, "H7": 0.06, "H8": 0.02, "H9": 0.05, "H10": 0.01, "H11": 0.18, "H12": 0.11, "H13": 0.04, "O1": -1.25, "O2": -1.34, "O3": -1.15, "O4": -1.15}, "mean_basin_volumes_Å3": {"C": 9.4, "H": 6.5, "O": 16.0, "S": 16.5, "Br": 36.4}}, "ground_state": {"method": "r²SCAN+rVV10", "program": "our DFT code", "energy_above_hull_meV_per_atom": 239, "magnetic_order": "none"}, "run_times": {"this_property": ["Our DFT code, r²SCAN+rVV10 single point with Bader charges (64 atoms, 64 k-points): 23 s on 16 vCPUs (AMD EPYC)."]}}